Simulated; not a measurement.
{"formula": "InAs", "space_group": "F-43m", "property": "the elastic constants, and the bulk, shear and Young's moduli, in a hybrid", "method": {"name": "small strains in a hybrid, starting from the crystal as relaxed in PBE0", "program": "dft", "run_in": "PBE0", "as_run": ["The DFT code strained the relaxed crystal in PBE0. Its stresses aren't corrected for its coarse k-mesh, since r²SCAN's gap is so narrow that a strain may close it."], "in_general": "The crystal is strained slightly along each independent direction, in the hybrid that relaxed it and its own magnetic order. Each cell's atoms are relaxed on a coarse k-mesh, and r²SCAN's change of stress on a fine one corrects for that, except in a magnetic or correlated insulator, or where a strain nearly closes r²SCAN's gap. The moduli are Hill's means at 0 K. The DFT code relaxes the crystal and each strained cell's atoms, and gives the stresses. Our own scripts combine them and fit the constants."}, "caution": "Some of these results are doubtful; see the notes after them.", "values": {"bulk_modulus_in_GPa": 60, "shear_modulus_in_GPa": 31, "Young's_modulus_in_GPa": 79}, "structure": {"cell": {"a": 6.101}, "sites": [["In", "4a", 0, 0, 0], ["As", "4c", 0.25, 0.25, 0.25]], "relaxed_in": "PBE0", "starting_structure": "a measured one from the Crystallography Open Database"}, "notes_on_the_results": {"notes": ["The DFT code strained the relaxed crystal in PBE0. Its stresses aren't corrected for its coarse k-mesh, since r²SCAN's gap is so narrow that a strain may close it.", "Elastic constants in GPa (atoms relaxed under strains of about 1%): C₁₁ = 87.1, C₁₂ = 45.9, C₄₄ = 40.1.", "A polycrystal, by Hill's mean: bulk modulus 59.7 GPa, shear modulus 30.7 GPa, Young's modulus 78.6 GPa, Poisson's ratio 0.28."]}, "run_times": {"this_calculation": ["PBE0 relaxation in a fixed cell for the elastic constants, 3 runs (2 atoms, 5×5×5 k-mesh): from 11 s (1 step) to 45 s (4 steps) on 16 vCPUs (AMD EPYC), summing to 96 s."]}}